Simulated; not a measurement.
{"series": "Ions by the loss of PH3 from Ga(PH3)X, in the gas", "what_changes": "the ligand X", "about": "These values are gathered from the members' own records, and the series may have further members that aren't given here. A pair of members is compared in the methods that have both. The methods disagree on it if two put it in opposite orders, each by more than any stated margin, and it's otherwise too close to tell if one is within that margin. Signs are counted likewise. A percentage is null where the mean size is within the margin. Agreement between methods doesn't show that they're right.", "quantities": [{"quantity": "the threshold at 0 K of dissociative ionisation, in eV", "methods_and_checks": ["A threshold is the least energy that an electron has to bring for the parts at rest, with no barrier or resonance calculated, and a negative one means that the step gives out energy. Single points in PySCF, in a triple-zeta basis with diffuse functions (quadruple zeta for CCSD(T)), on ωB97X-D3(BJ) structures, with a shared spin–orbit shift and, unless the value is vertical, zero-point energy. A member may never have been made. Each ion has the lowest form that any start reached. Other isomers weren't searched for, and may lie lower. The check that follows covers only the members that are marked as within it. On 16 measured thresholds of dissociative ionisation (of halomethanes, three hydrides and three carbonyls), ωB97M-V is off by a mean of 0.25 eV (2.1%), which passes the limit of 3% that was set beforehand, as do its trends."], "members": [{"member": "e⁻ + GaH(PH3) → GaH⁺ + PH3 + 2 e⁻ (X = H)", "ωB97M-V": 8.63, "PBE0-D3(BJ)": 8.67, "r²SCAN-D4": 8.66, "B2GP-PLYP-D3(BJ)": 8.61, "CCSD(T)": 8.67}, {"member": "e⁻ + GaMe(PH3) → GaMe⁺ + PH3 + 2 e⁻ (X = Me)", "ωB97M-V": 7.91, "PBE0-D3(BJ)": 7.88, "r²SCAN-D4": 7.87, "B2GP-PLYP-D3(BJ)": 7.91, "CCSD(T)": 7.98}, {"member": "e⁻ + GaCl(PH3) → GaCl⁺ + PH3 + 2 e⁻ (X = Cl)", "ωB97M-V": 10.04, "PBE0-D3(BJ)": 10.0, "r²SCAN-D4": 9.99, "B2GP-PLYP-D3(BJ)": 10.02, "CCSD(T)": 10.05}], "agreement": {"margin": 0.05, "all methods": {"on_each_member's_sign": {"agree": 3, "disagree": 0}, "on_each_pair's_order": {"agree": 3, "disagree": 0}}, "PBE0-D3(BJ) against ωB97M-V": {"on_each_member's_sign": {"agree": 3, "disagree": 0}, "on_each_pair's_order": {"agree": 3, "disagree": 0}, "mean_difference": -0.01, "mean_absolute_difference_as_percent_of_the_mean_size": 0.4, "mean_absolute_difference_in_changes_between_members_as_percent_of_their_mean_size": 3.8}, "r²SCAN-D4 against ωB97M-V": {"on_each_member's_sign": {"agree": 3, "disagree": 0}, "on_each_pair's_order": {"agree": 3, "disagree": 0}, "mean_difference": -0.02, "mean_absolute_difference_as_percent_of_the_mean_size": 0.5, "mean_absolute_difference_in_changes_between_members_as_percent_of_their_mean_size": 3.8}, "B2GP-PLYP-D3(BJ) against ωB97M-V": {"on_each_member's_sign": {"agree": 3, "disagree": 0}, "on_each_pair's_order": {"agree": 3, "disagree": 0}, "mean_difference": -0.0133, "mean_absolute_difference_as_percent_of_the_mean_size": 0.2, "mean_absolute_difference_in_changes_between_members_as_percent_of_their_mean_size": 0.9}, "CCSD(T) against ωB97M-V": {"on_each_member's_sign": {"agree": 3, "disagree": 0}, "on_each_pair's_order": {"agree": 3, "disagree": 0}, "mean_difference": 0.04, "mean_absolute_difference_as_percent_of_the_mean_size": 0.5, "mean_absolute_difference_in_changes_between_members_as_percent_of_their_mean_size": 2.8}}}, {"quantity": "the threshold at 0 K of dissociative attachment, with the electron on what remains, in eV", "methods_and_checks": ["A threshold is the least energy that an electron has to bring for the parts at rest, with no barrier or resonance calculated, and a negative one means that the step gives out energy. Single points in PySCF, in a triple-zeta basis with diffuse functions (quadruple zeta for CCSD(T)), on ωB97X-D3(BJ) structures, with a shared spin–orbit shift and, unless the value is vertical, zero-point energy. A member may never have been made. Each ion has the lowest form that any start reached. Other isomers weren't searched for, and may lie lower. Thresholds of attachment aren't checked against measurements."], "members": [{"member": "e⁻ + GaH(PH3) → GaH⁻ + PH3 (X = H)", "ωB97M-V": 0.13, "PBE0-D3(BJ)": 0.1, "r²SCAN-D4": 0.02, "B2GP-PLYP-D3(BJ)": 0.19, "CCSD(T)": 0.07}, {"member": "e⁻ + GaCl(PH3) → GaCl⁻ + PH3 (X = Cl)", "ωB97M-V": -0.04, "PBE0-D3(BJ)": -0.08, "r²SCAN-D4": -0.16, "B2GP-PLYP-D3(BJ)": 0.01, "CCSD(T)": -0.08}], "agreement": {"margin": 0.05, "all methods": {"on_each_member's_sign": {"agree": 0, "disagree": 0, "too_close_to_tell": 2}, "on_each_pair's_order": {"agree": 1, "disagree": 0}}, "PBE0-D3(BJ) against ωB97M-V": {"on_each_member's_sign": {"agree": 1, "disagree": 0, "too_close_to_tell": 1}, "on_each_pair's_order": {"agree": 1, "disagree": 0}, "mean_difference": -0.035, "mean_absolute_difference_as_percent_of_the_mean_size": 41.2, "mean_absolute_difference_in_changes_between_members_as_percent_of_their_mean_size": 5.9}, "r²SCAN-D4 against ωB97M-V": {"on_each_member's_sign": {"agree": 0, "disagree": 0, "too_close_to_tell": 2}, "on_each_pair's_order": {"agree": 1, "disagree": 0}, "mean_difference": -0.115, "mean_absolute_difference_as_percent_of_the_mean_size": 135.3, "mean_absolute_difference_in_changes_between_members_as_percent_of_their_mean_size": 5.9}, "B2GP-PLYP-D3(BJ) against ωB97M-V": {"on_each_member's_sign": {"agree": 1, "disagree": 0, "too_close_to_tell": 1}, "on_each_pair's_order": {"agree": 1, "disagree": 0}, "mean_difference": 0.055, "mean_absolute_difference_as_percent_of_the_mean_size": 64.7, "mean_absolute_difference_in_changes_between_members_as_percent_of_their_mean_size": 5.9}, "CCSD(T) against ωB97M-V": {"on_each_member's_sign": {"agree": 1, "disagree": 0, "too_close_to_tell": 1}, "on_each_pair's_order": {"agree": 1, "disagree": 0}, "mean_difference": -0.05, "mean_absolute_difference_as_percent_of_the_mean_size": 58.8, "mean_absolute_difference_in_changes_between_members_as_percent_of_their_mean_size": 11.8}}}]}